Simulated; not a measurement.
{"formula": "Sc2NiRh", "space_group": "Fm-3m", "property": "orbital make-up of the electronic states", "method": {"name": "r²SCAN, with Löwdin's projections of the states", "program": "our DFT code", "known_error": "In our tests on 61 crystals, our DFT code and VASP agreed within 0.05 eV on a centre and 1 point on a share nine times in ten, but another choice of orbitals often changes a share by 10 to 60% of itself, and typically moves a centre by 0.1 eV, or by 0.3 for an early metal's d and 0.7 for a metal's p."}, "notes": ["Our DFT code projects the states on free atoms' orbitals, made orthogonal by Löwdin's method, and our own script averages over energy, so counts and shares are approximate.", "A shell's centre is the mean energy of the middle 80% of its filled states, over all its element's atoms, and its marks are the means around their 10% and 90% points. Its count includes its share of the bonds, so a formally empty shell has one too.", "Energies are from the Fermi level, and states are counted down to −12 eV, or −17 for Sc 3d. A shell may have gaps between its marks, so its centre is a mean and needn't be a level. Weight in a distant band can pull a mark far out, and the centre too.", "Densities of states are of both spins, and are converged to about 5%, except beside narrow peaks and in dips. Those at the Fermi level are averaged over about 0.1 eV, so beside a steep edge they take in its tail.", "The rest of the states lies in shells that aren't named, such as most elements' outer s, or in no orbital, as between the atoms. Most metals' empty p shells aren't projected on, so their neighbours' counts and shares take in part of that weight.", "The d shell of Sc is wide enough to take in part of the neighbours' states, so its weight in the filled states and at the Fermi level can be too high."], "structure": {"cell": {"a": 6.369}, "sites": [["Sc", "8c", 0.25, 0.25, 0.25], ["Ni", "4a", 0, 0, 0], ["Rh", "4b", 0.5, 0.5, 0.5]], "relaxed_in": "r²SCAN", "starting_structure": "a calculated one from the Alexandria database"}, "values": {"filled_shells": {"Sc 3d": {"electrons_per_atom": 1.9, "centre_eV": -2.47, "lower_mark_eV": -4.0, "upper_mark_eV": -0.6}, "Ni 3d": {"electrons_per_atom": 8.9, "centre_eV": -2.01, "lower_mark_eV": -3.1, "upper_mark_eV": -1.3}, "Rh 4d": {"electrons_per_atom": 8.4, "centre_eV": -3.01, "lower_mark_eV": -3.9, "upper_mark_eV": -1.7}}, "states_at_the_fermi_level_per_eV_per_atom": 0.61, "mean_states_per_eV_per_atom_in_ranges_from_the_fermi_level": {"−1.5 to 0 eV": 0.51, "−0.3 to 0 eV": 0.62, "0 to 0.3 eV": 0.64, "0 to 1.5 eV": 0.85}, "shares_at_the_fermi_level_percent": {"Sc 3d": 35, "Ni 3d": 23, "Rh 4d": 17, "the rest": 24}, "states_at_the_fermi_level_per_eV_per_atom_of_its_element": {"Sc 3d": 0.43, "Ni 3d": 0.57, "Rh 4d": 0.42}}, "ground_state": {"method": "r²SCAN", "program": "our DFT code", "energy_above_hull_meV_per_atom": 20, "magnetic_order": "none"}, "notes_on_the_results": {"notes": ["Within 1.5 eV of the Fermi level the density of states, per eV and atom and averaged over about 0.1 eV, is highest (1.37) at +1.45 eV. Within 1.5 eV of the Fermi level it is lowest (0.32) at −0.65 eV."]}, "run_times": {"this_property": ["Our DFT code, r²SCAN single point with density of states (4 atoms, 10×10×10 k-mesh, 18×18×18 k-mesh for the density of states): 12 s on 4 vCPUs (AMD EPYC)."]}}